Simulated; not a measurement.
{"formula": "Pd9Ag2Au", "space_group": "P4/mmm", "property": "Bader charges", "method": {"name": "r²SCAN, with Bader's analysis of the density", "program": "our DFT code", "known_error": "In our tests on over 100 crystals, our DFT code's and VASP's mean charges of an element differed by 0.01 e in the median, and by about 0.3 e at most, in perchlorates, where our DFT code's match a calculation with all the electrons."}, "notes": ["Sites are numbered by element in the order of the structure's list, and are given only where an element's atoms differ by 0.05 e or more.", "A Bader charge is not an oxidation state: in a salt it's usually smaller, and in an alloy it also counts how the atoms share the space.", "Our own script averages the atoms' charges, and gives any maximum of the density on a bond between two like atoms of a non-metal or metalloid to those atoms.", "Electrons between the atoms, as in an electride, count as an atom's unless the density has a maximum there.", "The values leave out spin–orbit coupling.", "The remaining notes are on the crystal's structure and ground state.", "r²SCAN can give a metal moments that are too large, or that the real one lacks, and can choose the wrong order."], "values": {"mean_charges_e": {"Pd": -0.02, "Ag": 0.16, "Au": -0.15}, "charges_of_unlike_sites_e": {"Pd1": 0.04, "Pd2": -0.05, "Pd3": -0.05, "Pd4": 0.0}, "mean_basin_volumes_Å3": {"Pd": 15.4, "Ag": 14.8, "Au": 17.1}}, "structure": {"cell": {"a": 3.96, "c": 11.855}, "sites": [["Pd", "1a", 0, 0, 0], ["Pd", "2e", 0, 0.5, 0.5], ["Pd", "2g", 0, 0, 0.3338], ["Pd", "4i", 0, 0.5, 0.1674], ["Ag", "2h", 0.5, 0.5, 0.3338], ["Au", "1c", 0.5, 0.5, 0]], "relaxed_in": "r²SCAN", "starting_structure": "a calculated one from the Alexandria database"}, "ground_state": {"method": "r²SCAN", "program": "our DFT code", "energy_above_hull_meV_per_atom": 10, "magnetic_order": "ferromagnetic", "kind_of_order_is_decided_in_this_method": false}, "run_times": {"this_property": ["Our DFT code, r²SCAN single point with Bader charges (12 atoms, 486 k-points, spin-polarised): 36 s on 16 vCPUs (AMD EPYC)."]}}